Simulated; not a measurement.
{"formula": "La5PtCu2", "space_group": "I4/mcm", "property": "plasma frequency and Fermi velocity", "method": {"name": "r²SCAN", "program": "The DFT code and BoltzTraP2 26.3.1", "known_error": "In our tests on 28 metals, its plasma frequencies missed the measured ones by 13% in the median and were mostly too high, most of all in the magnets Fe and FeSn, at 1.7 and 2.6 times the measured."}, "notes": ["BoltzTraP2 interpolated the bands from 148 irreducible k-points. The sums over the Fermi surface are at 300 K, without spin–orbit coupling. The plasma frequency is Drude's, unscreened. All electrons are taken to have one mean free path λ, which isn't calculated. Correlations that make electrons heavier are left out.", "These are the figures of the magnetic order that is given, and can change much with that order."], "caution": "The crystal's structure or ground state is in some doubt; see the notes after the results.", "structure": {"cell": {"a": 7.363, "c": 16.246}, "sites": [["La", "4c", 0, 0, 0], ["La", "16l", 0.1733, 0.6733, 0.1506], ["Pt", "4a", 0, 0, 0.25], ["Cu", "8h", 0.3841, 0.8841, 0]], "relaxed_in": "r²SCAN", "starting_structure": "a calculated one from the Alexandria database"}, "values": {"plasma_frequency_eV": 1.87, "rms_fermi_velocity_1e5_m_per_s": 2.24, "resistivity_times_mean_free_path_1e-16_ohm_m2": 34.4, "lowest_plasma_frequency_eV": 1.83, "highest_plasma_frequency_eV": 1.9, "resistivity_times_mean_free_path_along_best_axis_1e-16_ohm_m2": 33.7, "resistivity_times_mean_free_path_along_worst_axis_1e-16_ohm_m2": 35.8, "spin_polarisation_of_current_percent": 4}, "ground_state": {"method": "r²SCAN", "program": "dft", "energy_above_hull_meV_per_atom": 59, "magnetic_order": "ferromagnetic", "kind_of_order_is_decided_in_this_method": false}, "notes_on_the_results": {"notes": ["The plasma frequency is 1.90 eV in the ab plane and 1.83 along c, with a root mean square of 1.87.", "The resistivity times λ is 33.7 × 10⁻¹⁶ Ω m² in the ab plane and 35.8 along c, with a harmonic mean of 34.4.", "The mean plasma frequency is 1.35 eV for the majority spin and 1.30 eV for the minority spin, which add in squares. In these sums the two spins have 0.43 and 0.31 states per eV and atom, with root-mean-square velocities of 2.12 and 2.39 × 10⁵ m/s. With one relaxation time, the current's spin polarisation is 4%, in favour of the majority spin.", "The remaining notes are on the crystal's structure and ground state.", "The magnetic order is undecided, since a rougher run with opposed spins, which are slight within the atomic spheres, ended near or below parallel spins and wasn't followed up. DFT often gives a metal weak moments that the real one lacks, so this one's may not be real."]}, "run_times": {"this_property": ["r²SCAN single point with band energies, 5 runs (16 atoms, 200 k-points, spin-polarised): from 23 s (bands at 27 k-points) to 4.7 min (bands at 320 k-points) on 16 vCPUs, summing to 10 min.", "BoltzTraP2, band interpolation and Boltzmann transport, 3 runs (16 atoms, 23 bands): from 6 s (27 irreducible k-points) to 8 s (60 irreducible k-points) on 4 vCPUs (Intel Xeon), summing to 21 s.", "Together these used 2.8 vCPU-hours."]}}